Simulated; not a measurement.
{"formula": "YSc2Rh3", "space_group": "P4/mmm", "property": "plasma frequency and Fermi velocity", "method": {"name": "r²SCAN", "program": "The DFT code and BoltzTraP2 26.3.1", "known_error": "In our tests on 28 metals, its plasma frequencies missed the measured ones by 13% in the median and were mostly too high, most of all in the magnets Fe and FeSn, at 1.7 and 2.6 times the measured."}, "notes": ["BoltzTraP2 interpolated the bands from 8265 irreducible k-points. The sums over the Fermi surface are at 300 K, without spin–orbit coupling. The plasma frequency is Drude's, unscreened. All electrons are taken to have one mean free path λ, which isn't calculated. Correlations that make electrons heavier are left out."], "structure": {"cell": {"a": 3.256, "c": 9.987}, "sites": [["Y", "1a", 0, 0, 0], ["Sc", "2g", 0, 0, 0.3395], ["Rh", "1d", 0.5, 0.5, 0.5], ["Rh", "2h", 0.5, 0.5, 0.1842]], "relaxed_in": "r²SCAN", "starting_structure": "a calculated one from the Alexandria database"}, "values": {"plasma_frequency_eV": 4.64, "rms_fermi_velocity_1e5_m_per_s": 6.44, "resistivity_times_mean_free_path_1e-16_ohm_m2": 15.8, "lowest_plasma_frequency_eV": 4.43, "highest_plasma_frequency_eV": 5.04, "resistivity_times_mean_free_path_along_best_axis_1e-16_ohm_m2": 13.1, "resistivity_times_mean_free_path_along_worst_axis_1e-16_ohm_m2": 17.6}, "ground_state": {"method": "r²SCAN", "program": "dft", "energy_above_hull_meV_per_atom": 25, "magnetic_order": "none"}, "notes_on_the_results": {"notes": ["The plasma frequency is 4.43 eV in the ab plane and 5.04 along c, with a root mean square of 4.64. On their own k-mesh, these sums have 0.35 states per eV and atom at the Fermi level.", "The resistivity times λ is 17.6 × 10⁻¹⁶ Ω m² in the ab plane and 13.1 along c, with a harmonic mean of 15.8."]}, "run_times": {"this_property": ["r²SCAN single point with band energies, 7 runs (6 atoms, 432 k-points): from 12 s (bands at 84 k-points) to 25 s (bands at 320 k-points) on 4 vCPUs (AMD EPYC), summing to 2.4 min.", "r²SCAN single point with band energies, 9 runs (6 atoms, 432 k-points): from 9 s (bands at 462 k-points) to 20 s (bands at 1,653 k-points) on 16 vCPUs (AMD EPYC), summing to 2.4 min.", "BoltzTraP2, band interpolation and Boltzmann transport, 5 runs (6 atoms, 7 bands): from 16 s (84 irreducible k-points) to 1.8 min (3,045 irreducible k-points) on 4 vCPUs (AMD EPYC), summing to 3.2 min.", "BoltzTraP2, band interpolation and Boltzmann transport (6 atoms, 7 bands, 8,265 irreducible k-points): 5.8 min on 32 vCPUs (AMD EPYC).", "Together these used 4.1 vCPU-hours."]}}